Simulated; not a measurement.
{"formula": "GdMoC2", "space_group": "Pnma", "property": "altermagnetism and spin splitting", "method": {"name": "r²SCAN", "program": "The DFT code and BoltzTraP2 26.3.1", "known_error": "Its classing of a given order agreed with a second analysis for all 137 antiferromagnets in our tests, and r²SCAN overstated the largest splitting by 40% in the one metal that we set against photoemission (Yang et al., arXiv:2405.12575)."}, "notes": ["These values belong to the calculated collinear order, which may well not be the real one, and another order would have others.", "A mean splitting is over a k-mesh with points where symmetry allows no splitting, which in our tests made it typically 5% too low, and can hide most of a small one.", "The remaining notes are on the crystal's structure and ground state.", "r²SCAN can choose the wrong magnetic order in a metal."], "caution": "Some of these results are doubtful; see the notes after them.", "values": {"is_altermagnet": true, "largest_spin_moment_within_a_sphere_μB": 6.91, "wave_type": "d", "mean_splitting_in_the_top_1_eV_of_filled_states_eV": 0.034, "mean_splitting_in_the_bottom_1_eV_of_empty_states_eV": 0.031, "largest_splitting_in_those_filled_states_eV": 0.157, "largest_spin_polarisation_of_a_current_percent": null, "is_clearly_below_other_sorts_of_order": false, "best_other_order_less_best_altermagnet_meV_per_magnetic_atom": 0.5}, "structure": {"cell": {"a": 5.732, "b": 3.438, "c": 10.771}, "sites": [["Gd", "4c", 0.0861, 0.25, 0.1383], ["Mo", "4c", 0.4052, 0.25, 0.8904], ["C", "4c", 0.157, 0.25, 0.7519], ["C", "4c", 0.2161, 0.25, 0.4795]], "relaxed_in": "r²SCAN", "starting_structure": "a calculated one from the Materials Project"}, "ground_state": {"method": "r²SCAN", "program": "dft", "energy_above_hull_meV_per_atom": 31, "magnetic_order": "antiferromagnetic", "kind_of_order_is_decided_in_this_method": false}, "notes_on_the_results": {"notes": ["In the calculated order, spins are parallel out to 3.58 Å, and opposed in all of the Gd–Gd pairs at 3.74 Å and in all at 5.08 Å. The real crystal's pattern can be another.", "It is an altermagnet, of d-wave type. No translation or inversion takes one spin's atoms to the other's, but a twofold screw rotation does. So the two spins' bands are split, with a sign that changes across two surfaces through Γ. Of the orders that were searched, the best that isn't an altermagnet lies within 4 meV per Gd of it, which is too close to rank. That compares the best order of each sort on the structure and k-points of the search's rougher runs, and so leaves out what each gains by relaxing. An order that alternates from cell to cell is no altermagnet. For each of the 7 distinct ways to double the cell, the one that is most like this order was also run, with no atom moved from this order's own relaxed structure. The lowest of those, which alternates across the (001) planes, lies within 4 meV per Gd of it, which is too close to rank. The energy that is given for the best other order counts the lowest of the doubled cells too.", "The splittings leave out spin–orbit coupling, and are between each band and the same band of the other spin at its k-point. The largest splitting found in the top 1 eV of the filled states is 0.16 eV, between −0.50 and −0.35 eV from the Fermi level, at a point near k = (0.19, 0.19, 0.3). Bands are paired in order of energy, which understates a splitting where they cross. By BoltzTraP2, at 300 K and with one relaxation time for both spins, a current is polarised by 4% at most, which is less than the k-mesh resolves. Here k is in the reciprocal axes of the conventional cell.", "The remaining notes are on the crystal's structure and ground state.", "The magnetic order is undecided, since the lowest states are too close to rank with confidence."]}, "run_times": {"this_property": ["BoltzTraP2, band interpolation and Boltzmann transport for one spin (16 atoms, 6 bands, 287 irreducible k-points): 3 s on 16 vCPUs (Intel Xeon).", "r²SCAN single point, 8 runs (spin-polarised): from 16 s (16 atoms, 192 k-points) to 1.8 min (32 atoms, 96 k-points) on 16 vCPUs (AMD EPYC), summing to 6.6 min.", "Together these used 1.8 vCPU-hours."]}}